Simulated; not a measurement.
{"formula": "ZnSnP2", "space_group": "I-42d", "property": "the elastic constants, and the bulk, shear and Young's moduli", "method": {"name": "small strains, starting from the crystal as relaxed in BEEF-vdW", "program": "VASP 6.6.1", "run_in": "BEEF-vdW", "as_run": ["VASP strained the relaxed crystal, in BEEF-vdW."], "in_general": "The cell is strained slightly along each independent direction, its atoms are relaxed, and the elastic constants are read from the stresses, in the ground state's own method and magnetic order. The moduli are Hill's means for a dense polycrystal at 0 K. They say how a perfect crystal gives at first, and nothing of when it yields or breaks. Our DFT code, VASP or ABINIT gives the forces and stresses, and our own scripts fit the constants to them. Outside our DFT code they also relax the atoms, and they correct VASP's stress for its cutoff."}, "notes": ["VASP strained the relaxed crystal, in BEEF-vdW."], "values": {"bulk_modulus_in_GPa": 63, "shear_modulus_in_GPa": 38, "Young's_modulus_in_GPa": 96}, "structure": {"cell": {"a": 5.727, "c": 11.476}, "sites": [["Zn", "4a", 0, 0, 0], ["Sn", "4b", 0, 0, 0.5], ["P", "8d", 0.2293, 0.25, 0.125]], "relaxed_in": "BEEF-vdW", "starting_structure": "a calculated one from the Materials Project"}, "notes_on_the_results": {"notes": ["Elastic constants in GPa (atoms relaxed under strains of about 1%, x along a and y in the plane of a and b): C₁₁ = 96.8, C₁₂ = 45.8, C₁₃ = 45.6, C₃₃ = 98.6, C₄₄ = 50.2, C₆₆ = 49.8.", "A polycrystal, by Hill's mean: bulk modulus 62.9 GPa, shear modulus 38.4 GPa, Young's modulus 95.8 GPa, Poisson's ratio 0.25."]}, "run_times": {"this_calculation": ["The learned potential PET-OMat, finite-difference Hessian to precondition DFT's relaxation, 4 runs (8 atoms): 11 to 12 s each on 4 vCPUs (AMD EPYC), summing to 47 s.", "VASP, BEEF-vdW relaxation in a fixed cell for the elastic constants, 4 runs (8 atoms, 245 k-points): from 2.1 min (3 steps) to 5.0 min (2 steps) on 16 vCPUs, summing to 15 min.", "Together these used 4.1 vCPU-hours."]}}